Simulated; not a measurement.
{"formula": "Na2Zn3(SeO3)4", "space_group": "C2/c", "property": "the gap and the moments in a hybrid functional", "method": {"name": "a hybrid functional, starting from the crystal as relaxed in r²SCAN", "program": "dft", "settings": {"hybrid": "r2SCAN0"}, "run_in": "r²SCAN0", "as_run": ["The DFT code calculated the crystal as relaxed in r²SCAN, with no atom moved, in r²SCAN0, which has 25% exact exchange at every range, with the rest of exchange and correlation from r²SCAN."], "in_general": "Bands and any moments are made self-consistent in the hybrid from the ground state's magnetic order, with atoms held and without spin–orbit coupling. The less a crystal screens, the more exact exchange it needs. In our tests against 125 nonmagnetic solids' measured gaps, HSE06 was mostly nearer where PBE0 gave under 5 eV, which averaged 0.5 too wide. PBE0 was nearer above. Beyond 6.5 eV both fell short. The DFT code gives the levels and the moments, and our own scripts find the band edges among them."}, "notes": ["The DFT code calculated the crystal as relaxed in r²SCAN, with no atom moved, in r²SCAN0, which has 25% exact exchange at every range, with the rest of exchange and correlation from r²SCAN."], "values": {"band_gap_by_r²SCAN0_in_eV": 6.11}, "structure": {"cell": {"a": 12.209, "b": 6.704, "c": 14.573, "beta": 90.2}, "sites": [["Na", "8f", 0.1266, 0.1345, 0.465], ["Zn", "4e", 0, 0.2315, 0.25], ["Zn", "8f", 0.0075, 0.3122, 0.868], ["Se", "8f", 0.1403, 0.33, 0.0682], ["Se", "8f", 0.1813, 0.1014, 0.7313], ["O", "8f", 0.0301, 0.4009, 0.14], ["O", "8f", 0.0679, 0.2107, 0.9845], ["O", "8f", 0.0982, 0.0879, 0.6368], ["O", "8f", 0.1274, 0.3088, 0.7808], ["O", "8f", 0.1283, 0.0892, 0.2964], ["O", "8f", 0.1752, 0.4515, 0.524]], "relaxed_in": "r²SCAN", "starting_structure": "a measured one from the Crystallography Open Database"}, "notes_on_the_results": {"notes": ["Band gap (r²SCAN0): 6.11 eV, indirect, from the zone-boundary point k = (1, 0, 0) to a point near k = (0, 0.22, 0). The least direct gap is 6.24 eV, at a point near k = (0.88, 0, −0.3). r²SCAN's own gap is 4.09 eV, and its least direct gap is 4.21 eV. Here k is in the reciprocal axes of the conventional cell."]}, "run_times": {"this_calculation": ["r²SCAN0 single point with band energies (42 atoms, 9 k-points, bands at 8 k-points): 2.0 min on 16 vCPUs (Intel Xeon)."]}}